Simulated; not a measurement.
{"formula": "Ca2Hf3O8", "space_group": "C2/m", "property": "infrared spectrum", "method": {"name": "r²SCAN, from the harmonic vibrations at Γ and the Born charges", "program": "dft", "known_error": "In our tests of r²SCAN on 200 measured infrared and Raman lines of 41 crystals, half of the frequencies were within 1.6% and nine in ten within 7%, soft ones worst, but no intensity was compared with a measurement."}, "notes": ["By symmetry, the optical modes are 10Ag + 8Bg, seen in Raman spectra alone; and 7Au + 11Bu, seen in infrared spectra alone.", "The lines are at their harmonic, transverse frequencies. Stability away from Γ wasn't calculated. Intensities are areas, averaged over directions and for a mole of the formula as it's written. A relative one has the largest as 100, and is null where symmetry forbids the line. Brackets give the direction of the field that is absorbed. Only the main shares of the kinetic energy are given. A line with no motion named may still stretch bonds.", "The values leave out spin–orbit coupling.", "The remaining notes are on the crystal's structure and ground state.", "The gap in r²SCAN is typically 20 to 30% too narrow, by our tests."], "caution": "The crystal's structure or ground state is in some doubt; see the notes after the results.", "values": {"infrared_active_lines": 18, "strongest_line_cm-1": 294, "its_intensity_km_per_mol": 2718, "total_intensity_km_per_mol": 11009, "highest_polar_longitudinal_frequency_cm-1": 674, "lines": [{"frequency_cm-1": 88, "symmetry": "Bg", "relative_intensity": null, "raman_active": true, "kinetic_energy": "Hf 91%"}, {"frequency_cm-1": 101, "symmetry": "Bu (⊥ b)", "relative_intensity": 0, "raman_active": false, "kinetic_energy": "Hf 95%"}, {"frequency_cm-1": 134, "symmetry": "Au (∥ b)", "relative_intensity": 3, "raman_active": false, "kinetic_energy": "Hf 80%"}, {"frequency_cm-1": 142, "symmetry": "Bg", "relative_intensity": null, "raman_active": true, "kinetic_energy": "Hf 87%"}, {"frequency_cm-1": 186, "symmetry": "Bu (⊥ b)", "relative_intensity": 2, "raman_active": false, "kinetic_energy": "Ca 73%, Hf 22%"}, {"frequency_cm-1": 189, "symmetry": "Ag", "relative_intensity": null, "raman_active": true, "kinetic_energy": "Ca 63%, O 21%, Hf 15%"}, {"frequency_cm-1": 198, "symmetry": "Au (∥ b)", "relative_intensity": 0, "raman_active": false, "kinetic_energy": "Ca 66%, Hf 32%"}, {"frequency_cm-1": 202, "symmetry": "Ag", "relative_intensity": null, "raman_active": true, "kinetic_energy": "Ca 77%, Hf 16%"}, {"frequency_cm-1": 222, "symmetry": "Bu (⊥ b)", "relative_intensity": 25, "raman_active": false, "kinetic_energy": "Ca 63%, Hf 22%, O 15%"}, {"frequency_cm-1": 226, "symmetry": "Bu (⊥ b)", "relative_intensity": 22, "raman_active": false, "kinetic_energy": "Hf 54%, O 35%"}, {"frequency_cm-1": 235, "symmetry": "Bg", "relative_intensity": null, "raman_active": true, "kinetic_energy": "Ca 50%, O 44%"}, {"frequency_cm-1": 237, "symmetry": "Ag", "relative_intensity": null, "raman_active": true, "kinetic_energy": "O 69%, Ca 30%"}, {"frequency_cm-1": 269, "symmetry": "Ag", "relative_intensity": null, "raman_active": true, "kinetic_energy": "Hf 63%, Ca 29%"}, {"frequency_cm-1": 272, "symmetry": "Bg", "relative_intensity": null, "raman_active": true, "kinetic_energy": "O 60%, Ca 33%"}, {"frequency_cm-1": 277, "symmetry": "Bu (⊥ b)", "relative_intensity": 70, "raman_active": false, "kinetic_energy": "O 77%, Hf 15%"}, {"frequency_cm-1": 294, "symmetry": "Au (∥ b)", "relative_intensity": 100, "raman_active": false, "kinetic_energy": "O 84%"}, {"frequency_cm-1": 308, "symmetry": "Bu (⊥ b)", "relative_intensity": 12, "raman_active": false, "kinetic_energy": "O 65%, Ca 20%, Hf 15%"}, {"frequency_cm-1": 309, "symmetry": "Au (∥ b)", "relative_intensity": 26, "raman_active": false, "kinetic_energy": "O 97%", "motion": "stretches Hf–O"}, {"frequency_cm-1": 347, "symmetry": "Bu (⊥ b)", "relative_intensity": 19, "raman_active": false, "kinetic_energy": "O 91%", "motion": "stretches Hf–O"}, {"frequency_cm-1": 379, "symmetry": "Ag", "relative_intensity": null, "raman_active": true, "kinetic_energy": "O 98%"}, {"frequency_cm-1": 383, "symmetry": "Bg", "relative_intensity": null, "raman_active": true, "kinetic_energy": "O 96%", "motion": "stretches Hf–O"}, {"frequency_cm-1": 435, "symmetry": "Bu (⊥ b)", "relative_intensity": 60, "raman_active": false, "kinetic_energy": "O 82%, Hf 16%", "motion": "stretches Hf–O"}, {"frequency_cm-1": 441, "symmetry": "Bg", "relative_intensity": null, "raman_active": true, "kinetic_energy": "O 97%", "motion": "stretches Hf–O"}, {"frequency_cm-1": 445, "symmetry": "Au (∥ b)", "relative_intensity": 26, "raman_active": false, "kinetic_energy": "O 97%", "motion": "stretches Hf–O"}, {"frequency_cm-1": 445, "symmetry": "Ag", "relative_intensity": null, "raman_active": true, "kinetic_energy": "O 99%", "motion": "stretches Hf–O"}, {"frequency_cm-1": 467, "symmetry": "Bu (⊥ b)", "relative_intensity": 10, "raman_active": false, "kinetic_energy": "O 99%", "motion": "stretches Hf–O"}, {"frequency_cm-1": 475, "symmetry": "Bg", "relative_intensity": null, "raman_active": true, "kinetic_energy": "O 98%", "motion": "stretches Hf–O"}, {"frequency_cm-1": 481, "symmetry": "Au (∥ b)", "relative_intensity": 2, "raman_active": false, "kinetic_energy": "O 98%", "motion": "stretches Hf–O"}, {"frequency_cm-1": 502, "symmetry": "Ag", "relative_intensity": null, "raman_active": true, "kinetic_energy": "O 99%", "motion": "stretches Hf–O"}, {"frequency_cm-1": 522, "symmetry": "Bu (⊥ b)", "relative_intensity": 12, "raman_active": false, "kinetic_energy": "O 94%", "motion": "stretches Hf–O"}, {"frequency_cm-1": 542, "symmetry": "Bg", "relative_intensity": null, "raman_active": true, "kinetic_energy": "O 98%", "motion": "stretches Hf–O"}, {"frequency_cm-1": 559, "symmetry": "Ag", "relative_intensity": null, "raman_active": true, "kinetic_energy": "O 99%", "motion": "stretches Hf–O"}, {"frequency_cm-1": 561, "symmetry": "Bu (⊥ b)", "relative_intensity": 15, "raman_active": false, "kinetic_energy": "O 98%", "motion": "stretches Hf–O"}, {"frequency_cm-1": 639, "symmetry": "Au (∥ b)", "relative_intensity": 3, "raman_active": false, "kinetic_energy": "O 99%", "motion": "stretches Hf–O"}, {"frequency_cm-1": 654, "symmetry": "Ag", "relative_intensity": null, "raman_active": true, "kinetic_energy": "O 99%", "motion": "stretches Hf–O"}, {"frequency_cm-1": 660, "symmetry": "Ag", "relative_intensity": null, "raman_active": true, "kinetic_energy": "O 100%", "motion": "stretches Hf–O"}]}, "structure": {"cell": {"a": 11.298, "b": 6.449, "c": 5.379, "beta": 110.98}, "sites": [["Ca", "4i", 0.2796, 0, 0.8479], ["Hf", "2a", 0, 0, 0], ["Hf", "4h", 0, 0.2639, 0.5], ["O", "4i", 0.1012, 0, 0.4127], ["O", "4i", 0.396, 0, 0.5654], ["O", "8j", 0.1099, 0.2192, 0.8969]], "relaxed_in": "r²SCAN", "starting_structure": "a calculated one, made by putting other elements into a structure from the Materials Project or the Crystallography Open Database and relaxing it with the learned potential PET-OMat"}, "ground_state": {"method": "r²SCAN", "program": "dft", "energy_above_hull_meV_per_atom": 62, "magnetic_order": "none"}, "notes_on_the_results": {"notes": ["The Born charges, as means over directions and each element's atoms, are 2.51 for Ca, 4.65 for Hf and −2.37 for O.", "The remaining notes are on the crystal's structure and ground state.", "Learned potentials relaxed some other structures of this formula and put them higher, and DFT didn't calculate them, so one may still be lower."]}, "run_times": {"this_property": ["r²SCAN DFPT Γ-point phonons, permittivity and Born charges with their ground state (13 atoms, 60 k-points, 60-point k-mesh for the density and further k-points of its own for the field's response): 42 s on 16 vCPUs (AMD EPYC)."]}}